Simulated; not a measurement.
{"formula": "Ca2RhAu", "space_group": "P4/mmm", "property": "Mössbauer parameters", "of": {"nucleus": "197Au"}, "method": {"name": "r²SCAN", "program": "dft", "known_error": "Those of linear gold(I) were 11 to 38% too small, and those of square-planar gold(III) up to 1.9 mm/s off, most of all where the measured one is near zero."}, "notes": ["Spin–orbit coupling is left out, which can move the gradients at and beside Au. In our tests it moved some heavy elements' by next to nothing, and Bi's in Bi₂Se₃ by over half.", "The line was fitted to shifts from −1.47 to +2.45 mm/s, so one outside that range may be further off."], "values": {"sites": {"Au": {"isomer_shift_mm_per_s": null, "quadrupole_splitting_mm_per_s": -0.56, "Vzz_1e21_V_per_m2": -5.25, "asymmetry": 0, "Vzz_axis": "along c"}}}, "structure": {"cell": {"a": 3.445, "c": 7.257}, "sites": [["Ca", "2g", 0, 0, 0.2315], ["Rh", "1c", 0.5, 0.5, 0], ["Au", "1d", 0.5, 0.5, 0.5]], "relaxed_in": "r²SCAN", "starting_structure": "a calculated one from the Alexandria database"}, "ground_state": {"method": "r²SCAN", "program": "dft", "energy_above_hull_meV_per_atom": 49, "magnetic_order": "none"}, "notes_on_the_results": {"notes": ["The parameters are for atoms at rest. Velocities are for the γ ray of 77.3 keV. The splitting has the sign of eQVzz, for the ground level's tabulated quadrupole moment Q of +547 mb (Stone, IAEA, INDC(NDS)-0833, 2021).", "At Au the isomer shift comes out as +6.93 mm/s.", "By Löwdin's projections in the DFT code, Au's d orbitals hold 9.73 electrons, and dxy + dx²−y² − (dxz + dyz)/2 − dz² is +0.01, with z along the axis of Vzz. These counts move charge from anions to cations, so they compare only between sites with like neighbours, and to about 0.03 electron. A positive imbalance makes Vzz more positive, but uneven p orbitals, which aren't counted, often outweigh it.", "The isomer shift is against a source in Pt, from the density at the nucleus by a straight line that is fitted to the measured shifts of 12 sites. It misses those by nearly a fifth of their range, so the shift isn't given as a value.", "The remaining notes are on the crystal's structure and ground state.", "Spin–orbit coupling takes the ground state's density of states at the Fermi level from 0.26 to 0.32 per eV per atom."]}, "run_times": {"this_property": ["r²SCAN single point with electric field gradients (4 atoms, 11,264 k-points): 2.1 min on 4 vCPUs (Intel Xeon).", "r²SCAN single point with electric field gradients on a coarser k-mesh as a check (4 atoms, 4,536 k-points): 53 s on 4 vCPUs (Intel Xeon).", "r²SCAN single point (4 atoms, 2,352 k-points): 17 s on 4 vCPUs (AMD EPYC).", "Together these used 13 vCPU-minutes."]}}